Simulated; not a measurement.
{"material": "LaS on β-Ga₂O₃(100)", "family": "contacts to zinc oxide and gallium oxide", "design": {"semiconductor": "beta-Ga2O3", "face": "(100)", "contact": "LaS"}, "name": "LaS on β-Ga₂O₃(100)", "semiconductor": "beta-Ga2O3", "semiconductor_face": "(100)", "contact": "LaS", "contact_structure": "relaxed from COD 1539531", "contact_space_group": "Fm-3m", "spin": "none, so any magnetic order is left out", "terminating_element": null, "segregated_element": null, "method": "Periodic cells of alternating semiconductor and contact, each with two interfaces and its own orientation of the contact, which takes the strain. The learned potential PET-MAD chose each cell's endings and arrangement. The DFT code then relaxed all but the semiconductor's middle in r²SCAN (PAW, 480 eV). A barrier joins r²SCAN's Fermi level to the bulk's HSE06 band edges through the electrostatic potential in that middle. It and the interface energy are means of the cell's two interfaces. The interface energy is against the bulk semiconductor and the strained contact, whose strain energy is the learned potential's, at the chemical potentials given, which are in the middle of any range that is left free, and against the pure element for any added atoms. That with no reservoir has each cell at the potentials that favour it least, of those that the two crystals allow. A relaxation has settled once its forces are under 0.12 eV/Å and the next step promises under 0.03 eV, or once they are under 0.35 eV/Å and two steps have gained under 0.03 eV.", "check_against_measurements": {"summary": "This method failed its comparison with measurements on such contacts. Against published electron barriers of 28 contacts on ZnO and β-Ga₂O₃, it was 0.57 eV off (root mean square), and 0.28 eV too low on average. The difference between two contacts was 0.75 eV off, which is worse than the 0.25 eV of predicting none, as it makes barriers vary with the metal far more than measured ones do. Compounds and interface energies are unchecked. That comparison came before the search was made to favour stoichiometric faces, and a rerun of most of its cases was still worse than predicting none. The calculated gaps of ZnO and β-Ga₂O₃ are only 2.50 and 4.19 eV, against a measured 3.35 (as quoted in Allen's thesis, University of Canterbury, 2008) and 4.88 (as quoted by Mock et al., Physical Review B 96, 245205, 2017), so hole barriers are probably too low. So these values are this method's, and aren't known to be a real contact's.", "properties": {}}, "notes": ["every interface is clean and at 0 K; the search lets the outer 3 to 4 Å of each crystal mix, which for a reactive metal can take up most or all of the contact, as that may be only 11 Å thick", "the search is short and can miss the lowest arrangement, and the barriers have no image lowering or band bending", "the k-mesh is shifted to leave out the zone's centre, so states at a band's very edge aren't sampled; a negative barrier means that the Fermi level lies in the band, and its size is rough", "in choosing the cells, any more or less O than a stoichiometric face has was priced at whichever end of the semiconductor's range of chemical potentials favours it least"], "caution": "Some of these results are doubtful; see the notes after them.", "electron_barrier_eV": 0.14, "hole_barrier_eV": 4.05, "hse06_band_gap_eV": 4.19, "interface_energy_J_per_m2": -2.36, "interface_energy_with_no_reservoir_J_per_m2": -0.23, "values_are": "means over the cells", "cells_without_a_result": 0, "barrier_standard_error_eV": 0.66, "barrier_standard_error_is": "from the difference between a cell's two interfaces", "chemical_potentials_against_the_elements_eV": {"Ga": -2.61, "O": -1.74, "La": -2.44, "S": -2.44}, "cells": [{"contact_face": "(100)", "contact_strains_percent": [3.2, -1.4], "area_angstrom2": 35.3, "formula": "Ga32La11O52S10", "electron_barrier_eV": 0.14, "hole_barrier_eV": 4.05, "interface_energy_J_per_m2": -2.36, "rough_electron_barriers_at_the_semiconductors_upper_and_lower_faces_from_the_field_in_its_middle_eV": [0.8, -0.52], "k_mesh": [6, 4, 1], "largest_force_eV_per_angstrom": 0.073, "relaxation_settled": true, "thickest_mixed_layer_angstrom": 0.9, "contact_atoms": 21, "contact_atoms_over_3.6_angstrom_from_the_semiconductors": 12, "structure_from_the_learned_potential": {"lattice_angstrom": [[0.0, 5.808, 0.0], [-6.077, 0.0, 0.0], [-3.049, -1.215, 41.818]], "species": ["S", "S", "La", "La", "S", "S", "La", "La", "O", "O", "Ga", "O", "O", "La", "O", "O", "O", "O", "Ga", "Ga", "Ga", "Ga", "O", "O", "O", "O", "Ga", "Ga", "Ga", "Ga", "O", "O", "O", "O", "O", "O", "O", "O", "Ga", "Ga", "Ga", "Ga", "O", "O", "O", "O", "Ga", "Ga", "Ga", "Ga", "O", "O", "O", "O", "O", "O", "O", "O", "Ga", "Ga", "Ga", "Ga", "O", "O", "O", "O", "Ga", "Ga", "Ga", "Ga", "O", "O", "O", "O", "O", "O", "O", "O", "Ga", "Ga", "Ga", "Ga", "O", "O", "O", "O", "Ga", "Ga", "Ga", "O", "O", "O", "O", "La", "La", "S", "S", "La", "La", "S", "S", "La", "La", "S", "S"], "cartesian_positions_angstrom": [[-4.544, 5.578, -19.412], [-1.504, 2.674, -19.369], [-4.54, 2.674, -19.442], [-1.503, 5.578, -19.379], [-4.551, 2.678, -16.658], [-1.515, 5.575, -16.556], [-1.513, 2.682, -15.556], [-4.553, 5.569, -15.519], [-5.967, 1.304, -14.204], [-3.14, 1.3, -14.204], [-4.554, 2.662, -14.177], [-5.976, 4.024, -14.175], [-3.13, 4.021, -14.175], [-1.514, 5.606, -13.292], [-1.518, 1.616, -11.116], [-4.557, 1.662, -11.123], [-1.518, 4.246, -11.076], [-4.557, 4.197, -11.08], [-3.058, 2.917, -10.784], [-6.057, 2.916, -10.783], [-4.555, 0.03, -10.161], [-1.517, 0.046, -9.975], [-3.076, 0.062, -9.071], [-6.035, 0.062, -9.07], [-3.03, 2.9, -8.914], [-0.009, 2.9, -8.914], [-4.557, 2.935, -7.849], [-1.519, 2.937, -7.828], [-3.05, 5.767, -7.049], [-6.064, 5.767, -7.048], [-1.518, 4.582, -7.078], [-4.556, 4.554, -7.037], [-1.518, 1.339, -6.932], [-4.556, 1.345, -6.923], [-3.036, 0.15, -5.089], [-0.001, 0.15, -5.089], [-3.038, 2.77, -4.931], [0.0, 2.77, -4.931], [-1.519, 1.561, -4.864], [-4.557, 1.561, -4.864], [-3.038, 4.38, -4.054], [0.0, 4.38, -4.054], [-1.519, 4.423, -3.02], [-4.557, 4.423, -3.02], [-1.519, 1.426, -2.931], [-4.557, 1.426, -2.931], [0.0, 1.469, -1.897], [-3.038, 1.469, -1.897], [-1.519, 4.288, -1.087], [-4.557, 4.288, -1.087], [0.0, 3.079, -1.02], [-3.038, 3.079, -1.02], [0.0, 5.69, -0.913], [-3.038, 5.69, -0.913], [-1.519, 4.504, 0.913], [-4.557, 4.504, 0.913], [-1.519, 1.308, 1.02], [-4.557, 1.308, 1.02], [0.0, 0.099, 1.087], [-3.038, 0.099, 1.087], [-1.519, 2.918, 1.897], [-4.557, 2.918, 1.897], [0.0, 2.961, 2.931], [-3.038, 2.961, 2.931], [0.0, 5.772, 3.02], [-3.038, 5.772, 3.02], [-4.557, 0.006, 4.054], [-1.519, 0.006, 4.054], [0.0, 2.826, 4.864], [-3.038, 2.826, 4.864], [-4.557, 1.616, 4.931], [-1.519, 1.616, 4.931], [-4.557, 4.234, 5.051], [-1.519, 4.236, 5.059], [-3.048, 3.051, 6.896], [-6.066, 3.051, 6.896], [-3.049, 5.666, 7.017], [-6.067, 5.666, 7.016], [-1.52, 4.47, 7.012], [-4.558, 4.452, 7.018], [-3.102, 1.474, 7.896], [-6.009, 1.473, 7.896], [-1.518, 1.482, 8.895], [-1.52, 4.323, 8.95], [-4.556, 1.5, 9.02], [-4.558, 4.347, 9.02], [-0.011, 4.365, 9.969], [-3.028, 4.365, 9.969], [-1.519, 1.469, 10.745], [-2.831, 5.816, 11.157], [-0.207, 5.816, 11.159], [-0.207, 2.922, 11.174], [-2.832, 2.924, 11.175], [-4.557, 1.465, 11.986], [-1.516, 4.367, 12.846], [-4.56, 4.37, 13.651], [-1.519, 1.46, 13.686], [-4.554, 4.365, 16.372], [-1.515, 1.46, 16.412], [-1.518, 4.364, 16.416], [-4.555, 1.46, 16.542], [-1.514, 4.365, 19.422], [-4.552, 1.461, 19.473], [-4.555, 4.365, 19.434], [-1.517, 1.461, 19.419]]}, "structure_relaxed_in_r2scan": {"lattice_angstrom": [[0.0, 5.808, 0.0], [-6.077, 0.0, 0.0], [-3.044, -1.239, 41.649]], "species": ["S", "S", "La", "La", "S", "S", "La", "La", "O", "O", "Ga", "O", "O", "La", "O", "O", "O", "O", "Ga", "Ga", "Ga", "Ga", "O", "O", "O", "O", "Ga", "Ga", "Ga", "Ga", "O", "O", "O", "O", "O", "O", "O", "O", "Ga", "Ga", "Ga", "Ga", "O", "O", "O", "O", "Ga", "Ga", "Ga", "Ga", "O", "O", "O", "O", "O", "O", "O", "O", "Ga", "Ga", "Ga", "Ga", "O", "O", "O", "O", "Ga", "Ga", "Ga", "Ga", "O", "O", "O", "O", "O", "O", "O", "O", "Ga", "Ga", "Ga", "Ga", "O", "O", "O", "O", "Ga", "Ga", "Ga", "O", "O", "O", "O", "La", "La", "S", "S", "La", "La", "S", "S", "La", "La", "S", "S"], "cartesian_positions_angstrom": [[-4.552, 5.601, -19.336], [-1.513, 2.695, -19.281], [-4.551, 2.697, -19.5], [-1.513, 5.599, -19.42], [-4.553, 2.708, -16.68], [-1.514, 5.603, -16.55], [-1.514, 2.708, -15.647], [-4.553, 5.604, -15.607], [-5.963, 1.338, -14.236], [-3.143, 1.338, -14.236], [-4.553, 2.699, -14.232], [-5.968, 4.059, -14.213], [-3.138, 4.059, -14.212], [-1.515, 5.627, -13.368], [-1.518, 1.606, -11.097], [-4.557, 1.648, -11.045], [-1.518, 4.247, -11.073], [-4.557, 4.192, -11.012], [-3.055, 2.912, -10.792], [-6.059, 2.912, -10.792], [-4.557, 0.022, -10.105], [-1.519, 0.036, -9.998], [-3.056, 0.048, -9.011], [-6.058, 0.048, -9.011], [-3.025, 2.904, -8.888], [-0.013, 2.904, -8.888], [-4.557, 2.931, -7.854], [-1.519, 2.934, -7.824], [-3.045, 5.752, -7.047], [-6.069, 5.752, -7.047], [-1.519, 4.555, -6.989], [-4.557, 4.539, -6.984], [-1.519, 1.338, -6.882], [-4.557, 1.343, -6.885], [-3.04, 0.158, -5.054], [0.002, 0.158, -5.054], [-3.038, 2.77, -4.931], [0.0, 2.77, -4.931], [-1.519, 1.561, -4.864], [-4.557, 1.561, -4.864], [-3.038, 4.38, -4.054], [0.0, 4.38, -4.054], [-1.519, 4.423, -3.02], [-4.557, 4.423, -3.02], [-1.519, 1.426, -2.931], [-4.557, 1.426, -2.931], [0.0, 1.469, -1.897], [-3.038, 1.469, -1.897], [-1.519, 4.288, -1.087], [-4.557, 4.288, -1.087], [0.0, 3.079, -1.02], [-3.038, 3.079, -1.02], [0.0, 5.69, -0.913], [-3.038, 5.69, -0.913], [-1.519, 4.504, 0.913], [-4.557, 4.504, 0.913], [-1.519, 1.308, 1.02], [-4.557, 1.308, 1.02], [0.0, 0.099, 1.087], [-3.038, 0.099, 1.087], [-1.519, 2.918, 1.897], [-4.557, 2.918, 1.897], [0.0, 2.961, 2.931], [-3.038, 2.961, 2.931], [0.0, 5.772, 3.02], [-3.038, 5.772, 3.02], [-4.557, 0.006, 4.054], [-1.519, 0.006, 4.054], [0.0, 2.826, 4.864], [-3.038, 2.826, 4.864], [-4.557, 1.616, 4.931], [-1.519, 1.616, 4.931], [-4.557, 4.224, 5.02], [-1.519, 4.225, 5.023], [-3.043, 3.049, 6.867], [-6.072, 3.049, 6.867], [-3.044, 5.663, 6.967], [-6.071, 5.663, 6.967], [-1.519, 4.462, 7.016], [-4.557, 4.451, 7.025], [-3.092, 1.461, 7.887], [-6.022, 1.461, 7.887], [-1.519, 1.476, 8.88], [-1.519, 4.327, 8.936], [-4.557, 1.493, 8.958], [-4.557, 4.344, 8.996], [-0.008, 4.354, 9.976], [-3.03, 4.354, 9.976], [-1.519, 1.457, 10.757], [-2.843, 5.819, 11.126], [-0.195, 5.819, 11.126], [-0.196, 2.9, 11.141], [-2.842, 2.9, 11.141], [-4.557, 1.454, 12.075], [-1.519, 4.356, 12.895], [-4.557, 4.362, 13.555], [-1.519, 1.45, 13.595], [-4.557, 4.36, 16.337], [-1.519, 1.454, 16.385], [-1.519, 4.358, 16.235], [-4.557, 1.456, 16.421], [-1.519, 4.36, 19.332], [-4.557, 1.457, 19.343], [-4.557, 4.361, 19.307], [-1.519, 1.456, 19.277]]}}], "notes_on_the_results": {"notes": ["in cell 1 one or more of the contact's atoms have at least four O neighbours, as in their oxide, which the mixed layer's thickness can miss; the barrier is that of this reacted interface", "in cell 1 the two interfaces together hold much more O than the semiconductor's formula gives, as the search could add and remove atoms; a real contact with less O to draw on could have another barrier", "at electron barriers under 0.31 eV the Fermi level is inside r²SCAN's own conduction band, whose electrons may hold the barrier up", "a negative interface energy may mean that the two crystals gain by reacting, or may come from where a free chemical potential was put in its range. The barrier is that of the arrangements found, and another search could give a different one", "the search could add or remove atoms at the chemical potentials given, as if from a reservoir, and the interface energy includes what that gained; had the two crystals been their only source, with pure elements left over, the same cells would give −0.23 J/m², or less if those elements reacted in turn", "the valence edge is the highest level on the k-mesh, without spin–orbit coupling, so the gap and the hole barrier may be a little over this method's converged values"]}, "run_times": ["structure search with the learned potential PET-MAD (105 atoms): 405 s on 16 vCPUs (Intel Xeon).", "r²SCAN relaxation (105 atoms): 254 s on 16 vCPUs (AMD EPYC).", "r²SCAN single point (105 atoms): 496 s on 16 vCPUs (Intel Xeon)."]}